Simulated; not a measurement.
{"formula": "CuF", "space_group": "F-43m", "property": "relaxed structure and ground state", "method": {"name": "r²SCAN", "program": "ABINIT 10.8.3", "in_general": "The crystal is relaxed with density functional theory in ABINIT, a plane-wave PAW code, using r²SCAN, a meta-GGA functional, with spin. DFT starts from a learned potential's guess (PET-MAD or PET-OMat) where that lies near the starting structure, and from the starting structure too where the guess goes far. A few collinear magnetic orders are tried wherever a moment survives, and the relaxation keeps the starting symmetry unless such an order lowers it. All this is at 0 K, for perfectly ordered crystals, without zero-point energy, spin–orbit coupling, a Hubbard U or long-range dispersion forces. ABINIT's PAW files are the JTH set, which was made with PBE.", "caveats": ["The ground state's runs didn't search the filling of the open d or f shell, so a state of lower energy, perhaps with a gap, may have been missed.", "With this program's PAW files, the formation energies of some oxides, nitrides and fluorides lay 0.04 to 0.07 eV per atom from another program's in tests.", "This zinc-blende CuF rests on an early report, and its existence is doubted."]}, "caution": "Some of these results are doubtful; see the notes after them.", "values": {"volume_Å3_per_atom": 13.71, "density_g_per_cm3": 5.0, "formation_energy_eV_per_atom": -0.918, "band_gap_eV": 0.0, "magnetic_order": "ferromagnetic", "net_spin_moment_μB_per_formula_unit": 0.06, "largest_atomic_spin_moment_μB": 0.06}, "structure": {"cell": {"a": 4.787}, "sites": [["Cu", "4a", 0, 0, 0], ["F", "4c", 0.25, 0.25, 0.25]], "relaxed_in": "r²SCAN", "starting_structure": "a calculated one from the Materials Project", "before_relaxation": {"space_group": "F-43m", "cell": {"a": 4.847}, "sites": [["Cu", "4a", 0, 0, 0], ["F", "4c", 0.25, 0.25, 0.25]]}}, "notes_on_the_results": {"notes": ["Relaxed CuF: space group F-43m, 2 atoms in the primitive cell, 13.71 Å³ per atom, 5.00 g/cm³", "Neighbours: Cu has 4 F at 2.07 Å [CuF₄ tetrahedron]. F has 4 Cu at 2.07 Å. The shortest Cu–Cu distance is 3.39 Å.", "Formation energy: −0.918 eV per atom, from fcc Cu (space group Fm-3m) and F₂ molecules.", "Magnetism: undecided, since the lowest states are too close to rank with confidence. The results here are for one of them, which is ferromagnetic, with a net moment of 0.06 μB per formula unit (μ₀M = 0.027 T). The moments within atomic spheres, whose radii are about 0.4 of each atom's shortest bond and so grow with it, are Cu 0.06 μB.", "This is the lowest state found from four collinear starts. On the structure relaxed from parallel spins, rougher runs with fewer k-points give the states these energies in meV per Cu: parallel, 0; no moments, +0.6. With each relaxed and with the full k-points, the best other state lies 0.5 meV per Cu higher.", "Band gap (r²SCAN): none, so it is a metal. The density of states at the Fermi level, averaged over about 0.1 eV, is 0.63 per eV per atom. Its spin polarisation is 62%, in favour of the minority spin."]}, "run_times": {"this_calculation": ["The learned potential PET-MAD, first guess at the structure, which DFT may not use (2 atoms): 13 s on 4 vCPUs (Intel Xeon).", "ABINIT, r²SCAN single point, 5 runs (light settings): from 29 s (2 atoms, 8×8×8 k-mesh) to 3.7 min (4 atoms, 256 k-points, spin-polarised) on 16 vCPUs, summing to 7.3 min.", "The learned potential PET-OMat, finite-difference Hessian to precondition DFT's relaxation, 3 runs (2 atoms): 9 to 11 s each on 4 vCPUs (Intel Xeon), summing to 30 s.", "ABINIT, r²SCAN relaxation, 3 runs (2 atoms): from 2.1 min (12×12×12 k-mesh, spin-polarised, 2 steps) to 9.4 min (16×16×16 k-mesh, spin-polarised, 3 steps) on 16 vCPUs, summing to 15 min.", "ABINIT, r²SCAN single point with band energies (2 atoms, 16×16×16 k-mesh, bands at 145 k-points, spin-polarised): 3.2 min on 16 vCPUs (AMD EPYC).", "Together these used 6.9 vCPU-hours."]}}